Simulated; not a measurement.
{"formula": "BAsO4", "space_group": "I-4", "property": "point defect", "of": {"defect": "Be on B's site"}, "method": {"name": "HSE06 supercell at one k-point, with the atoms held where r²SCAN left them after a search in PBEsol, and corrected for its size", "program": "VASP 6.6.1, with our DFT code for the band gap and the permittivities, and pydefect 0.10.1 for the correction"}, "notes": ["Charges from +3 to −1 were calculated, in a supercell of 78 atoms whose images lie 10.0 Å apart. There, at one mean-value k-point, away from Γ, VASP relaxed 18 defect structures with PBEsol, and then, with r²SCAN, the best at each charge that the defect held. A relaxation stops, often at its first step in the second functional, once it is predicted to gain under 4 meV more in the first or 8 meV in the second, and that gain is counted. One that runs out of steps may have up to 50 meV left. The size correction (after Kumagai and Oba) uses a static permittivity of 5.1 to 6.0 by axis.", "Each charge's spin was chosen at a k-point that splits degenerate levels, and in PBEsol unless another came close there, so a higher one may be the true one. Only the nearest neighbours are listed, so longer bonds may be left out.", "The remaining notes are on the crystal's structure and ground state.", "The gap in r²SCAN is typically 20 to 30% too narrow, by our tests."], "caution": "Some of these results are doubtful; see the notes after them.", "values": {"host_band_gap_eV": 6.86, "stable_charges": null, "transition_levels": [{"charges": "+1/0", "above_valence_band_eV": null, "below_conduction_band_eV": null}, {"charges": "0/-1", "above_valence_band_eV": 1.45, "below_conduction_band_eV": 5.41}]}, "structure": {"cell": {"a": 4.486, "c": 6.813}, "sites": [["B", "2a", 0, 0, 0], ["As", "2c", 0, 0.5, 0.25], ["O", "8g", 0.1579, 0.2246, 0.1175]], "relaxed_in": "r²SCAN", "starting_structure": "a measured one from the Crystallography Open Database"}, "ground_state": {"method": "r²SCAN", "program": "our DFT code", "energy_above_hull_meV_per_atom": 0, "magnetic_order": "none"}, "notes_on_the_results": {"notes": ["VASP then ran HSE06 on three of the defect's structures and on the perfect cell, with the atoms held. Those are the states that were stable in r²SCAN or might become so, and the hybrid hasn't tested any other charge. The valence-band top is the perfect cell's highest level, moved by r²SCAN's step from its k-point to the true top, and the gap of 6.9 eV is HSE06's by our DFT code.", "The study in r²SCAN has these doubts. At a charge of +1, but for the move of the valence-band top to HSE06's, holes are bound hardly more deeply than in the perfect crystal, if at all, and may lie on the host. So that charge isn't counted. Whether a charge more positive than 0 is stable isn't known, since that turns on an energy that this method can't give. The hybrid ran only on its structures, so a level beside a charge of +1 isn't settled here either.", "As the Fermi level rises through the gap, the defect's charge seems to go from +1 to 0, then −1. (+1/0) isn't settled, and came out 0.34 eV above the valence-band top and 6.52 eV below the conduction-band bottom. (0/−1) lies 1.45 eV above the valence-band top and 5.41 eV below the conduction-band bottom.", "Counting from the valence-band top, the study from r²SCAN's energies, in the same gap, has (+1/0) at 0.70 eV; (0/−1) at 1.64 eV. Not all of that study's levels are settled.", "At a charge of −1, it has 4 O at 1.61 Å, where B had 4 O at 1.47 Å. At a charge of 0, with one unpaired electron and 90% of the atoms' spin on two O, it has 4 O at 1.56 to 1.63 Å, where B had 4 O at 1.47 Å. At a charge of +1, with two unpaired electrons and 88% of the atoms' spin on four O, it has 4 O at 1.59 Å, where B had 4 O at 1.47 Å.", "At a charge of +1, HSE06 leaves a force of 0.9 eV/Å, net of any in the perfect cell, on an atom, so that state might gain up to some tenths of an eV by relaxing.", "HSE06 often makes so wide a gap too narrow, by a few tenths of an eV or, in the widest, by over 2 eV, so levels may lie further from one edge or both than is given, and one just inside the true gap may be missed.", "The remaining notes are on the crystal's structure and ground state.", "An estimate puts this formula's other structure higher. It rests on a stored DFT result in our DFT code's r²SCAN+rVV10, shifted by a fit to the scale of our DFT code's r²SCAN. Only the shift depends on a structure that a learned potential relaxed."], "on_the_method": {"known_error": "Only two deep acceptors' levels were checked, which were 0.06 and 0.13 eV deeper than measured."}}, "run_times": {"this_property": ["Our DFT code, r²SCAN single point (6 atoms, 5×5×5 k-mesh): 4 s on 4 vCPUs (Intel Xeon 6975P-C).", "Our DFT code, HSE06 single point with band energies (6 atoms, 75 k-points, bands at 2 k-points): 12 s on 16 vCPUs (Intel Xeon).", "Our DFT code, r²SCAN single point with band energies (6 atoms, 7×7×7 k-mesh, bands at 4 k-points): 6 s on 4 vCPUs (Intel Xeon).", "Our DFT code, r²SCAN DFPT Γ-point phonons, permittivity and Born charges with their ground state (6 atoms, 5×5×5 k-mesh, further k-points of its own for the field's response): 17 s on 4 vCPUs (AMD EPYC).", "pydefect, finite-size charge corrections, 22 runs: 2 to 3 s each on 4 vCPUs (AMD EPYC), summing to 54 s.", "Its runs, timed or not, include those on the perfect crystal, and the semilocal search for the defect's structures."]}}